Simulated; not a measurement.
{"formula": "Tl2PaPu2S6", "space_group": "C2/m", "property": "relaxed structure and formation energy", "method": {"name": "r²SCAN+rVV10", "program": "dft", "known_error": "On compounds of Pa to Cm in our tests, with or without rVV10, it missed over 50 measured formation enthalpies by 0.07 to 0.08 eV per atom and 147 volumes by 2.2% on average."}, "notes": ["A learned potential took the relaxation's first steps, and DFT finished it. No distortion of lower symmetry was looked for, except any that an order of spins or orbitals brings, so the crystal may be unstable against one.", "The values with spin–orbit coupling rest on a further run, with no atom moved and the spins started along c. All the others leave it out. With Pa to Cm we haven't tested the coupling's effect on the formation energy against measurement, and it can differ much between functionals and between programs.", "The hull is built from a list of measured and predicted phases of these elements, in the same method. Most of those were relaxed by a learned potential and then loosely by DFT, which in a few left the potential's cell as it was.", "In our tests the cohesive energies of Th to Cm missed by up to 1 eV per atom.", "Without spin–orbit coupling, which lowers free atoms of Tl, Pb, Bi and Po, the cohesive energy is too high.", "The density takes Pu's mass number as 244.", "A label such as S1 counts that element's sites, in the structure's order.", "Our list of phases has no other structure of this formula, so none was compared.", "Few compounds of Pa have been made, so a missing competing phase is likelier than usual.", "A partly filled 5f shell has several states in r²SCAN, and a calculation can end in one that is up to 0.1 eV per atom above the lowest, with another gap and another ranking of the magnetic orders.", "The moments on protactinium and plutonium are the spins alone, without the orbital moment, which opposes the spin and is usually as large or larger. The real moments on protactinium and plutonium, and their order, may be quite different, or they may vanish. With five 5f electrons plutonium's real moment is about 1 μB at most, and with six it is zero, so a larger spin here doesn't mean a larger real moment.", "Protactinium and plutonium have no stable isotopes, so this crystal is radioactive.", "r²SCAN+rVV10 can choose the wrong magnetic order, or give one to a crystal that really has none."], "values": {"formation_energy_eV_per_atom": -1.591, "energy_above_hull_meV_per_atom": 63, "cohesive_energy_eV_per_atom": 4.99, "band_gap_eV": 0.17, "gap_is_direct": true, "least_direct_gap_eV": 0.17, "density_g_per_cm3": 6.85, "volume_Å3_per_atom": 29.12, "magnetic_order": "antiferromagnetic", "kind_of_order_is_decided_in_this_method": true, "net_moment_μB_per_formula_unit": 0.0, "formation_energy_with_spin_orbit_eV_per_atom": -1.549, "band_gap_with_spin_orbit_eV": 0.14, "dimensions_of_bonding": 3, "is_polar": false, "nearest_neighbours_Å": {"Pa–S": 2.73, "Pu–S": 2.79, "Tl–S": 3.22}, "neighbours": {"Tl": "6 S (2 at 3.22, 2 at 3.23 and 2 at 3.26 Å) [TlS₆ octahedron, angles 76 to 102°]", "Pa": "6 S at 2.73 Å [PaS₆ octahedron, angles 86 to 94°]", "Pu": "6 S (2 at 2.79 and 4 at 2.81 Å) [PuS₆ octahedron, angles 83 to 96°]", "S1": "1 Pa at 2.73 Å, 2 Pu at 2.81 Å and 2 Tl at 3.22 Å", "S2": "1 Pa at 2.73 Å, 2 Pu at 2.79 and 2.81 Å and 2 Tl at 3.23 and 3.26 Å"}, "lowest_mixture_of_other_formulas": [{"formula": "Tl4PaS4", "space_group": "C2/m", "share_of_atoms": 0.409, "formation_energy_eV_per_atom": -0.97, "structure_is_by_analogy": true}, {"formula": "PaPu2S5", "space_group": "Pnma", "share_of_atoms": 0.364, "formation_energy_eV_per_atom": -2.109, "structure_is_by_analogy": true}, {"formula": "Pu2S3", "space_group": "Pnma", "share_of_atoms": 0.227, "formation_energy_eV_per_atom": -2.157, "structure_is_by_analogy": true}], "energy_above_that_mixture_meV_per_atom": 63}, "structure": {"cell": {"a": 7.098, "b": 12.252, "c": 7.741, "beta": 107.93}, "sites": [["Tl", "4g", 0, 0.1687, 0], ["Pa", "2c", 0, 0, 0.5], ["Pu", "4h", 0, 0.3341, 0.5], ["S", "4i", 0.2555, 0, 0.2996], ["S", "8j", 0.2284, 0.1637, 0.6978]], "relaxed_in": "r²SCAN+rVV10", "before_relaxation": {"source": "a calculated one from the Alexandria database", "space_group": "C2/m", "cell": {"a": 7.052, "b": 12.189, "c": 7.876, "beta": 107.79}, "sites": [["Tl", "4g", 0, 0.1702, 0], ["Pa", "2c", 0, 0, 0.5], ["Pu", "4h", 0, 0.3339, 0.5], ["S", "4i", 0.2543, 0, 0.306], ["S", "8j", 0.2258, 0.1625, 0.6913]]}}, "notes_on_the_results": {"notes": ["Through its 6 S, Tl shares edges with 3 Tl, 2 Pa and 4 Pu, and corners with 2 Pa and 4 Pu. Through its 6 S, Pa shares edges with 4 Tl and 6 Pu, and corners with 4 Tl. Through its 6 S, Pu shares edges with 4 Tl, 3 Pa and 3 Pu, and corners with 4 Tl.", "The formation energy is relative to hcp Tl, tetragonal Pa, distorted δ-Pu (not its usual form, antiferromagnetic in r²SCAN+rVV10, unlike the real metal) and orthorhombic S₈.", "Its gap is called direct or indirect in the zone of the magnetic cell, which is twice as large as the crystal's primitive cell and folds its bands. r²SCAN puts the filled 5f levels of protactinium and plutonium too high and the empty ones too low, so the real gap may be much wider than r²SCAN's.", "Spin–orbit coupling changes the gap by at most a third, and on average narrows the direct gaps by under a third of the least one, so the bands are taken not to be inverted by it."]}, "run_times": {"relaxation_and_ground_state": ["The learned potential PET-OMat, first guess at the structure, which DFT may not use (11 atoms): 12 s on 4 vCPUs (AMD EPYC).", "r²SCAN+rVV10 single point (11 atoms, 30 k-points, spin-polarised): 1.9 min on 4 vCPUs (Intel Xeon).", "r²SCAN+rVV10 single point, 19 runs (spin-polarised, light settings): from 17 s (11 atoms, 128 k-points) to 8.8 min (22 atoms, 64 k-points) on 16 vCPUs, summing to 41 min.", "r²SCAN+rVV10 relaxation, 11 runs (spin-polarised): from 97 s (11 atoms, 288 k-points, 2 steps) to 25 min (11 atoms, 135 k-points, 7 steps) on 16 vCPUs, summing to 1.7 h.", "r²SCAN+rVV10 relaxation, 3 runs (22 atoms, spin-polarised): from 20 min (144 k-points, 2 steps) to 48 min (32 k-points, 7 steps) on 32 vCPUs (Intel Xeon), summing to 94 min.", "r²SCAN+rVV10 relaxation, with its SCF unconverged, 3 runs (22 atoms, spin-polarised): from 2.6 min (32 k-points) to 18 min (144 k-points) on 16 vCPUs, summing to 36 min.", "r²SCAN+rVV10 single point with band energies, with its SCF unconverged, 5 runs (22 atoms, spin-polarised): from 5.0 min (24 k-points, bands at 10 k-points) to 31 min (144 k-points, bands at 38 k-points) on 16 vCPUs, summing to 84 min.", "r²SCAN+rVV10 single point with band energies, 2 runs (22 atoms, 144 k-points, spin-polarised): 21 min (bands at 38 k-points) and 31 min (bands at 156 k-points) on 32 vCPUs (Intel Xeon).", "r²SCAN+rVV10 single point with band energies (22 atoms, 24 k-points, bands at 10 k-points, spin-polarised): 14 min on 16 vCPUs (AMD EPYC).", "r²SCAN+rVV10+SOC single point with band energies, with its SCF unconverged, 2 runs (22 atoms, 24 k-points): 35 min (bands at 10 k-points) and 35 min (with a search for the band edges over many further k-points) on 16 vCPUs (AMD EPYC).", "r²SCAN+rVV10+SOC single point with band energies, 2 runs (22 atoms, 24 k-points): 27 min (bands at 10 k-points) and 3.0 h (with a search for the band edges over many further k-points) on 16 vCPUs.", "Together these used 225 vCPU-hours."]}}